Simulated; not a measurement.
{"material": "amorphous Ga₅₂Si₂₈W₂₀ oxide", "nominal_atomic_percent": {"Ga": 17.69, "O": 65.99, "Si": 9.52, "W": 6.8}, "how_its_cells_were_made": "The learned potential PET-MAD-S 1.6 cooled 6 melts of about 102 atoms (starting temperature 3600 to 4100 K) at 80 to 91 K/ps, with its pressure corrected to DFT's, to 45% of their starting temperature, and then to 300 K in a few ps. VASP, in r²SCAN+rVV10 without spin, then relaxed each glass's atoms and volume at 0 K. Springs kept the hot anions from pairing. So fast a quench leaves more disorder than a real glass has, and the composition may really crystallise or unmix.", "cell": "Number 6 of 6. One cell's values scatter about the glass's.", "atoms_in_the_cell": {"Ga": 18, "O": 68, "Si": 10, "W": 7}, "structure": {"method": "A learned potential's quench, last relaxed in r²SCAN+rVV10 by our DFT code.", "cubic_cell_side_angstrom": 11.399, "positions_angstrom": {"Ga": [[6.27, 3.67, 7.09], [10.34, 2.77, 11.23], [2.65, 7.37, 1.42], [1.96, 6.11, 5.92], [0.9, 10.46, 2.81], [8.68, 7.86, 7.8], [10.69, 2.3, 2.93], [7.43, 4.13, 10.38], [10.18, 5.07, 8.92], [10.25, 11.05, 10.02], [2.61, 8.44, 4.12], [7.69, 0.71, 10.81], [7.89, 5.74, 3.25], [10.68, 0.64, 5.13], [7.69, 3.24, 1.91], [5.33, 1.78, 0.7], [5.98, 6.21, 0.95], [6.45, 6.4, 9.01]], "O": [[1.87, 10.21, 4.52], [0.4, 3.68, 2.93], [6.4, 7.01, 2.66], [4.59, 5.04, 1.11], [9.48, 1.2, 10.78], [2.13, 11.17, 9.61], [2.89, 4.92, 9.52], [9.58, 6.36, 3.72], [6.75, 5.85, 10.75], [0.16, 3.95, 8.46], [9.9, 5.65, 1.22], [5.11, 5.01, 3.67], [9.46, 2.64, 1.58], [1.97, 5.45, 4.22], [11.31, 0.62, 3.35], [2.51, 2.31, 8.57], [11.3, 10.08, 11.12], [9.11, 7.92, 5.96], [1.62, 5.7, 1.68], [2.3, 7.04, 10.94], [10.93, 6.28, 10.1], [8.4, 10.41, 10.28], [9.7, 4.4, 5.69], [0.75, 1.58, 11.07], [1.89, 0.03, 1.51], [6.76, 4.47, 8.7], [4.51, 7.88, 0.71], [7.99, 3.76, 3.71], [0.54, 9.73, 6.81], [7.41, 5.0, 1.61], [9.24, 3.93, 10.11], [6.56, 11.14, 6.67], [9.77, 9.2, 8.26], [9.3, 8.43, 0.32], [4.66, 6.8, 9.03], [2.43, 4.41, 6.67], [7.0, 2.63, 0.07], [0.28, 4.04, 0.02], [10.75, 9.65, 2.27], [10.75, 0.14, 8.39], [6.77, 8.95, 0.26], [0.91, 0.81, 5.93], [2.02, 8.83, 2.43], [3.04, 3.6, 2.65], [3.73, 7.22, 3.07], [7.62, 2.82, 6.23], [5.42, 7.31, 5.06], [0.31, 7.68, 0.83], [3.77, 10.47, 0.04], [5.01, 9.97, 2.52], [4.64, 10.93, 8.81], [7.02, 1.15, 9.12], [6.84, 7.2, 7.35], [9.69, 10.86, 6.04], [5.57, 2.78, 2.23], [7.59, 5.89, 5.17], [0.1, 6.48, 5.82], [1.73, 6.58, 7.99], [2.97, 8.83, 8.91], [3.62, 1.78, 0.02], [2.7, 7.75, 5.73], [5.42, 5.14, 6.51], [6.2, 0.17, 0.46], [5.16, 2.18, 7.27], [2.91, 10.76, 7.0], [9.34, 6.07, 7.67], [9.68, 2.1, 4.57], [7.79, 7.88, 9.51]], "Si": [[4.55, 4.1, 2.42], [8.68, 3.28, 5.13], [1.73, 4.57, 2.95], [10.5, 10.32, 7.34], [3.09, 10.39, 8.56], [5.11, 6.65, 3.63], [1.57, 10.75, 6.06], [8.11, 8.88, 10.75], [6.31, 6.38, 6.04], [10.76, 9.0, 0.81]], "W": [[1.98, 3.91, 8.32], [5.12, 9.64, 0.85], [2.21, 0.62, 11.28], [9.78, 6.3, 5.53], [11.38, 5.83, 0.42], [5.81, 0.63, 7.9], [2.9, 6.98, 9.26]]}}, "density": {"method": "The volume that VASP's r²SCAN+rVV10 gave after the learned potential's quench.", "known_error": "It was 4% from the measured density (root mean square) in 45 oxide glasses and dense films.", "g_per_cm3": 4.38}, "thermal_conductivity": {"method": "Calculated by the harmonic theory of Allen and Feldman, in r²SCAN+rVV10 without spin, by our plane-wave PAW DFT code. That relaxed the cell's atoms again at its volume, to 0.003 eV/Å, and found its force constants by perturbation theory, at 500 eV and Γ. They were interpolated to 4×4×4 wavevectors, with the long-ranged forces of the Born charges. A mode's diffusivity sums its couplings to the others by the heat flux, and we gave that sum's delta function a Gaussian's standard deviation of 1.1 meV, which is four spacings of the lower half of the modes. The modes have Bose–Einstein statistics, and the structure is frozen at every temperature. Anharmonicity, the long free paths of sound waves, any electrons' heat and a film's interfaces are left out.", "known_error": "It usually reads low, and it failed its check on films. For about 55 bulk oxide glasses at room temperature, it gave a median 0.8 of the measured value, and 0.65 to 1.1 for eight in ten. About a quarter of those were measured as diffusivities, which we multiplied by our own heat capacities. For 19 oxide and nitride films the median was 0.8 too, but that range was 0.5 to 1.6, and it predicted the changes between one laboratory's films no better than assuming none. In–Zn and In–Ga–Zn oxides read 0.45 to 0.75, and no oxide of Hf or Zr could be checked. Other temperatures are nearly unchecked, and the cold values can be much lower still, as Si₃N₄'s was at 100 K.", "cautions": ["Some of these results are doubtful; see the notes after them."], "at_300_k_w_per_m_k": 0.579, "along_x_y_and_z_at_300_k_w_per_m_k": [0.583, 0.54, 0.613], "by_temperature_w_per_m_k": {"100 K": 0.335, "150 K": 0.436, "200 K": 0.501, "250 K": 0.546, "300 K": 0.579, "400 K": 0.623, "500 K": 0.651, "600 K": 0.668}, "notes_on_the_results": {"cautions": ["In this cell, some interpolated modes away from Γ are imaginary, and are left out."]}}, "dielectric_response": {"method": "Perturbation theory in r²SCAN+rVV10 by our DFT code, on a shifted 2×2×2 mesh, with the ions' part from the harmonic modes at Γ. One soft mode can dominate that part in a cell.", "known_error": "These weren't themselves checked against measurements. In 356 oxide cells both constants were a median 2% above those of a method in VASP, whose static constant erred by about 25% against measured oxides. That one was 1.6 to 1.8 times too high for five of nine films with much La or Zr, and only 0.4 to 0.6 of the four highest measured constants, those of Nb₂O₅, SrTa₂O₆, LaLuO₃ and a bismuth borate.", "electronic_dielectric_constant": 2.94, "static_dielectric_constant": 12.6, "mean_born_charges_e": {"Ga": 3.01, "O": -1.77, "Si": 3.36, "W": 4.66}}, "run_times": ["r²SCAN+rVV10 relaxation, perturbation theory with a field and Allen–Feldman sums in our DFT code (103 atoms): 573 s on 16 vCPUs (AMD EPYC)."]}